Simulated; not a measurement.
{"formula": "Pb2GdAl3O8", "space_group": "Pn-3m", "property": "dielectric response", "method": {"name": "r²SCAN finite displacements for the vibrations and the Born charges, by forces and Berry phases, and HSE06 perturbation theory for the electronic permittivity, at 0 K, in its magnetic order", "program": "dft", "known_error": "In our tests of this method on magnetic insulators in which HSE06 gave a value, most of them with a U, the electronic permittivity was typically 5% from the measured one (12 crystals, whose mean errors reached 10%), and the static one typically 7% (15, many measured at room temperature, whose mean errors reached 21%)."}, "notes": ["Perturbation theory here doesn't take r²SCAN with spin, so the electronic permittivity is HSE06's, on the same structure.", "The indices and the reflectance, at normal incidence, hold well below the gap and above the vibrations, and the polarisability is by Clausius and Mossotti's relation.", "Tensors have x along a and y in the plane of a and b, and a Born tensor is that of the atom at its site's listed position, with a row for each direction of the field. An element's sites are numbered in the structure's order.", "The listed frequencies are harmonic, at Γ and transverse, with each degenerate set given once. Stability away from Γ wasn't calculated.", "The values leave out spin–orbit coupling.", "The remaining notes are on the crystal's structure and ground state.", "The gap in r²SCAN is typically 20 to 30% too narrow, by our tests.", "With spin–orbit coupling a gap in r²SCAN is usually too narrow, so it needn't be nearer the real one than the gap without.", "r²SCAN can choose the wrong magnetic order, or give one to a crystal that really has none."], "caution": "The crystal's structure or ground state is in some doubt; see the notes after the results.", "structure": {"origin_choice": 2, "cell": {"a": 9.484}, "sites": [["Pb", "8e", 0.3836, 0.3836, 0.3836], ["Gd", "4b", 0, 0, 0], ["Al", "12f", 0.5, 0.25, 0.75], ["O", "8e", 0.1393, 0.1393, 0.1393], ["O", "24k", 0.0923, 0.0923, 0.7641]], "relaxed_in": "r²SCAN", "starting_structure": "a measured one from the Crystallography Open Database"}, "values": {"static_permittivity": 15.8, "electronic_permittivity": 3.5, "ionic_permittivity": 12.3, "refractive_index": 1.87, "principal_refractive_indices": [1.87, 1.87, 1.87], "birefringence": 0.0, "reflectance_below_the_gap": 0.092, "electronic_polarisability_Å3_per_formula_unit": 23.1, "static_permittivity_tensor": [[15.8, 0, 0], [0, 15.8, 0], [0, 0, 15.8]], "electronic_permittivity_tensor": [[3.5, 0, 0], [0, 3.5, 0], [0, 0, 3.5]], "born_charges_e": [{"site": "Pb", "mean": 2.72, "tensor": [[2.72, 0.47, 0.47], [0.47, 2.72, 0.47], [0.47, 0.47, 2.72]]}, {"site": "Gd", "mean": 4.02, "tensor": [[4.02, 0.43, 0.43], [0.43, 4.02, 0.43], [0.43, 0.43, 4.02]]}, {"site": "Al", "mean": 2.58, "tensor": [[1.91, 0, 0], [0, 2.91, 0.25], [0, 0.25, 2.91]]}, {"site": "O1", "mean": -2.54, "tensor": [[-2.54, -0.23, -0.23], [-0.23, -2.54, -0.23], [-0.23, -0.23, -2.54]]}, {"site": "O2", "mean": -2.02, "tensor": [[-2.01, 0.25, 0.09], [0.25, -2.01, 0.09], [0.17, 0.17, -2.04]]}], "infrared_active_frequencies_cm-1": [29, 62, 88, 110, 159, 215, 273, 330, 381, 400, 576, 663, 903], "permittivity_that_each_adds": [0.84, 3.01, 0.02, 4.49, 0.0, 0.04, 0.08, 3.25, 0.08, 0.02, 0.12, 0.05, 0.32], "other_optical_frequencies_cm-1": [35, 48, 48, 52, 73, 80, 86, 93, 104, 109, 120, 121, 147, 163, 173, 183, 189, 196, 205, 242, 256, 262, 265, 274, 299, 312, 313, 317, 330, 348, 373, 379, 382, 395, 398, 413, 424, 472, 476, 486, 503, 533, 547, 558, 591, 671, 860, 881, 923, 933, 941, 955, 957, 989, 991], "highest_polar_longitudinal_frequency_cm-1": 953}, "ground_state": {"method": "r²SCAN", "program": "dft", "energy_above_hull_meV_per_atom": 22, "magnetic_order": "ferromagnetic", "kind_of_order_is_decided_in_this_method": false}, "notes_on_the_results": {"notes": ["Of the 12.3 that the ions add to the mean permittivity, 4.49 comes from the vibration at 110 cm⁻¹ (kinetic energy 48% Gd, 38% O and 13% Al), 3.25 from that at 330 cm⁻¹ (85% O and 12% Al) and 3.01 from that at 62 cm⁻¹ (41% O, 36% Pb and 17% Al). The lowest vibration that adds 0.1 or more is at 29 cm⁻¹ (52% O, 30% Gd and 13% Pb), and adds 0.84. The polar vibrations' mean frequency, weighted by what each adds and taken over inverse squares, is 75 cm⁻¹.", "The lowest optical vibration's kinetic energy is 52% O, 30% Gd and 13% Pb, and the highest one's 79% O and 21% Al.", "The structure's symmetry forbids piezoelectricity.", "For comparison, the crystal was relaxed again and calculated wholly in PBEsol. Its volume there is 0.4% smaller. Its gap on the k-mesh is then 2.86 eV. That gives a mean electronic permittivity of 4.00 and no firm static one, with the lowest vibration at 29i cm⁻¹. That relaxation, and any run in PBEsol with phonons or Berry phases, count in this record's times, but not in its values.", "The remaining notes are on the crystal's structure and ground state.", "The magnetic order is undecided, since the lowest states are too close to rank with confidence.", "The ground state's band edges weren't searched for again with spin–orbit coupling, so its gap with that may be too wide."]}, "run_times": {"this_property": ["r²SCAN finite-difference Γ-point phonons with their ground state (56 atoms, 3×3×3 k-mesh, spin-polarised): 10 min on 16 vCPUs (AMD EPYC).", "r²SCAN single point with Berry-phase polarisation, 12 runs (56 atoms, 3×3×3 k-mesh, spin-polarised): 17 to 65 s each on 16 vCPUs (AMD EPYC), summing to 9.4 min.", "HSE06 single point (56 atoms, 4 k-points, spin-polarised): 49 s on 16 vCPUs (AMD EPYC).", "HSE06 DFPT permittivity and Born charges with their ground state (56 atoms, 4 k-points, further k-points of its own for the field's response, spin-polarised): 8.0 min on 32 vCPUs (AMD EPYC).", "PBEsol single point, 2 runs (56 atoms, spin-polarised): 11 s (3×3×3 k-mesh) and 19 s (54 k-points) on 16 vCPUs (AMD EPYC).", "PBEsol relaxation (56 atoms, 3×3×3 k-mesh, spin-polarised, 6 steps): 18 s on 16 vCPUs (AMD EPYC).", "PBEsol single point with band energies, 2 runs (56 atoms, 54 k-points, spin-polarised): 19 s (bands at 4 k-points) and 34 s (bands at 16 k-points) on 16 vCPUs (AMD EPYC).", "PBEsol DFPT Γ-point phonons, permittivity and Born charges with their ground state (56 atoms, 3×3×3 k-mesh, further k-points of its own for the field's response, spin-polarised): 7.0 min on 16 vCPUs (AMD EPYC).", "Together these used 12 vCPU-hours."]}}